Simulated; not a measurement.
{"material": "amorphous Ti₂Y₂O₇ on monolayer MoS₂", "family": "amorphous insulators on monolayer channels", "design": {"channel": "MoS2", "host": "Y", "guest": "Ti", "share": 0.5, "nitrogen": 0}, "what": "one periodic stack of amorphous Ti₂Y₂O₇ and monolayer MoS₂, with two interfaces", "formula": "Mo12Ti20Y20H8O74S24", "method": "A stack is periodic, with one perfect trigonal prismatic sheet of 12 formula units between the two faces of a film of the insulator. The film was melted and quenched alone by the learned potential PET-MAD, with every mass set to 25 u, and four hydrogens on each face, which extra anions balance (two H₂O in an oxide). Restraints kept it within 21 Å, the anions apart, and each hydrogen on an anion near its face. That potential, with D3's dispersion, laid the sheet on the film and set the stack's height. Then r²SCAN+rVV10 relaxed its atoms for up to about eight steps at Γ, and r²SCAN at one other k-point lined up the sheet and the film's middle by the potentials at their atoms. The insulator's edges are medians over 6 cells of the glass alone, which PET-MAD quenched and r²SCAN relaxed. They are from PBE0 with 1/ε∞ of exact exchange, in one snapshot of PET-MAD's zero-point and 300 K vibrations. The sheet is cut from the 2H crystal, as r²SCAN+rVV10 relaxes that. Its edges are the free sheet's in HSE06, each moved as spin–orbit coupling moves r²SCAN's. The code is our DFT code, but for the crystal, the spin–orbit shifts and the glass's ε∞, which are VASP's.", "check_against_measurements": {"summary": "This method failed its check, against 20 barriers for holes by photoemission on MoS₂ and WS₂ of one or more layers. A change of insulator was 1.31 eV off (root mean square), where 0.5 was allowed and predicting no change gives 1.28. The values were 1.0 eV off, and the worst, one each of TiO₂ and ZnO, 2.5 eV. Three changes of channel on silica were 0.95 eV off, against 0.57. Six conduction edges by internal photoemission were from 0.4 eV too low to 1.4 eV too high. These figures are from before hydrogen was tethered to the anions in the melt. The channel's gap, which the barrier for electrons subtracts, is unchecked, as are the density, the permittivity and the bonds.", "properties": {}}, "caveats": ["The barriers rest on the dipoles of the film's faces, which the potential and the assumed amount of hydrogen set, and the standard errors leave that out. The potential feels no long-range field, and nothing keeps a film unpolarised. So a stack's barriers are for the film's middle, between faces whose own can differ by 2 eV. An insulator that is grown on a sheet may meet it quite differently, and its screening of the sheet's gap isn't included.", "A stack has a gap if r²SCAN gives it over 0.3 eV at its one k-point. The others are averaged in, and the mean is unsound if they are the majority.", "By our own rule, a cell is partly crystallised if its cations' strongest Bragg peak is over half a perfect crystal's. Glassy ones have 0.15 to 0.4 of it, and some lie between.", "The hybrid's gaps of these glasses can miss those of real films by about 2 eV either way. Silica's is 9.9 eV against a measured 8.9 (Afanas'ev and Stesmans, 2000).", "The quick quench leaves defects in some films, such as molecules of water, or silicon with under four anions."], "against_photoemission": "This very pair wasn't compared. In the check's TiO₂ on monolayer MoS₂, the barrier for holes is within 0.1 eV of one group's measured value. In the check's TiO₂ on multilayer MoS₂, the barrier for holes is 2.49 eV above one group's measured value. Those two groups' measurements conflict by about 2.5 eV, once the calculated change with thickness is allowed for. This design may miss by another amount.", "this_stack": {"electron_barrier_ev": 1.91, "hole_barrier_ev": 1.223, "r2scan_gap_at_one_k_point_ev": 1.99}, "mean_of_all_stacks": {"electron_barrier_ev": 2.047, "hole_barrier_ev": 1.086, "percent_with_a_gap": 100.0}, "partly_crystallised": false, "strongest_bragg_peak_of_the_cations": 0.348, "closest_pair_across_without_hydrogen": {"atoms": "S–O", "angstrom": 2.98}, "hydrogens_on_no_anion": 0, "oxygens_with_two_or_more_hydrogens": 0, "quench_ps": 14.4, "structure_from_learned_potential": {"lattice_angstrom": [[11.0, 0.0, 0.0], [-5.5, 9.526, 0.0], [0.0, 0.0, 22.939]], "sites_fractional": [["Mo", 0.1958, 0.696, 0.0676], ["S", 0.8606, 0.3641, 0.9982], ["S", 0.8605, 0.3618, 0.1342], ["Mo", 0.3625, 0.0298, 0.0657], ["S", 0.0293, 0.6987, 0.0024], ["S", 0.0271, 0.6942, 0.1347], ["Mo", 0.1936, 0.1973, 0.0653], ["S", 0.8615, 0.8633, 0.9997], ["S", 0.8606, 0.8654, 0.1351], ["Mo", 0.3594, 0.5293, 0.0666], ["S", 0.0255, 0.1958, 0.9974], ["S", 0.0264, 0.1971, 0.133], ["Mo", 0.5267, 0.8635, 0.0665], ["S", 0.1936, 0.5301, 0.9987], ["S", 0.1933, 0.5279, 0.1347], ["Mo", 0.5267, 0.3631, 0.0665], ["S", 0.1935, 0.0287, 0.9982], ["S", 0.1977, 0.0324, 0.1327], ["Mo", 0.6934, 0.6967, 0.0673], ["S", 0.3614, 0.3644, 0.9984], ["S", 0.3597, 0.3629, 0.134], ["Mo", 0.8598, 0.0301, 0.0662], ["S", 0.5266, 0.6963, 0.9991], ["S", 0.5256, 0.6966, 0.1346], ["Mo", 0.694, 0.1964, 0.066], ["S", 0.3602, 0.8617, 0.9987], ["S", 0.3618, 0.8648, 0.1347], ["Mo", 0.8599, 0.5284, 0.0671], ["S", 0.529, 0.1986, 0.9985], ["S", 0.5277, 0.1968, 0.1339], ["Mo", 0.0276, 0.8641, 0.0677], ["S", 0.6943, 0.5302, 0.9994], ["S", 0.6926, 0.5292, 0.1348], ["Mo", 0.0271, 0.3632, 0.0658], ["S", 0.6933, 0.0296, 0.998], ["S", 0.6935, 0.0303, 0.1339], ["O", 0.8638, 0.8056, 0.7506], ["O", 0.9411, 0.1055, 0.2946], ["O", 0.3557, 0.9645, 0.7546], ["O", 0.9109, 0.0209, 0.6203], ["O", 0.1097, 0.9891, 0.3434], ["O", 0.4988, 0.5085, 0.811], ["Y", 0.8147, 0.161, 0.5753], ["O", 0.2863, 0.2679, 0.8557], ["O", 0.1654, 0.1387, 0.2504], ["Y", 0.4488, 0.9121, 0.5718], ["O", 0.6351, 0.4079, 0.4806], ["O", 0.7944, 0.5389, 0.7953], ["Y", 0.9185, 0.7713, 0.839], ["O", 0.6726, 0.1256, 0.722], ["O", 0.5287, 0.2522, 0.7738], ["Y", 0.141, 0.547, 0.6761], ["O", 0.315, 0.7405, 0.272], ["O", 0.8247, 0.3038, 0.501], ["O", 0.2836, 0.4678, 0.3046], ["O", 0.5946, 0.1371, 0.5581], ["Y", 0.9286, 0.4313, 0.8321], ["Y", 0.755, 0.9094, 0.7084], ["O", 0.7808, 0.0284, 0.4034], ["O", 0.8584, 0.8498, 0.5324], ["Ti", 0.3566, 0.2611, 0.5514], ["O", 0.3169, 0.2426, 0.3992], ["Y", 0.2456, 0.0654, 0.8204], ["O", 0.1765, 0.1479, 0.5816], ["O", 0.8198, 0.8124, 0.3072], ["Ti", 0.0262, 0.9608, 0.5795], ["Ti", 0.8408, 0.149, 0.3418], ["O", 0.9721, 0.5841, 0.303], ["Ti", 0.215, 0.7089, 0.4591], ["O", 0.9361, 0.1465, 0.7357], ["Y", 0.1798, 0.2579, 0.3341], ["Y", 0.5577, 0.2252, 0.6715], ["O", 0.2821, 0.506, 0.6032], ["Ti", 0.8673, 0.9929, 0.4672], ["Y", 0.1875, 0.8087, 0.3184], ["Ti", 0.6334, 0.2425, 0.493], ["Ti", 0.4882, 0.382, 0.4261], ["O", 0.7346, 0.7877, 0.4335], ["O", 0.0524, 0.6439, 0.508], ["O", 0.3924, 0.7173, 0.4987], ["Ti", 0.8298, 0.4651, 0.3585], ["O", 0.5204, 0.5314, 0.3873], ["Ti", 0.362, 0.649, 0.3215], ["O", 0.109, 0.8898, 0.5287], ["O", 0.3423, 0.8948, 0.4769], ["O", 0.247, 0.7397, 0.6073], ["Y", 0.262, 0.4264, 0.8014], ["O", 0.9411, 0.4333, 0.7345], ["O", 0.5424, 0.7168, 0.7242], ["O", 0.4066, 0.1725, 0.4985], ["O", 0.593, 0.1141, 0.4295], ["O", 0.4233, 0.0838, 0.8745], ["O", 0.1947, 0.07, 0.7207], ["Y", 0.9159, 0.1165, 0.8352], ["O", 0.7102, 0.9502, 0.8023], ["O", 0.3792, 0.0208, 0.3508], ["Ti", 0.993, 0.349, 0.4578], ["O", 0.2908, 0.6964, 0.3867], ["O", 0.5348, 0.6481, 0.5644], ["O", 0.2673, 0.4032, 0.7091], ["O", 0.9385, 0.4712, 0.4143], ["Y", 0.5482, 0.8774, 0.4315], ["O", 0.3745, 0.0203, 0.6376], ["O", 0.9709, 0.5855, 0.6257], ["O", 0.0086, 0.2779, 0.3855], ["O", 0.4225, 0.8299, 0.8341], ["O", 0.5524, 0.7653, 0.3452], ["O", 0.0001, 0.3096, 0.6421], ["Y", 0.5578, 0.7398, 0.8185], ["O", 0.6304, 0.4743, 0.7009], ["Ti", 0.6074, 0.4405, 0.7797], ["O", 0.0655, 0.847, 0.2451], ["O", 0.6311, 0.9178, 0.6211], ["O", 0.1335, 0.7481, 0.7184], ["Y", 0.8669, 0.6504, 0.6956], ["O", 0.9616, 0.1758, 0.4984], ["Ti", 0.2325, 0.9383, 0.6917], ["O", 0.6333, 0.0359, 0.3141], ["Y", 0.2398, 0.0196, 0.4351], ["O", 0.7768, 0.2179, 0.8478], ["O", 0.2186, 0.5985, 0.777], ["O", 0.1518, 0.8257, 0.8363], ["Ti", 0.26, 0.7828, 0.7925], ["O", 0.7189, 0.7379, 0.8807], ["O", 0.0289, 0.0004, 0.848], ["Ti", 0.563, 0.1503, 0.3545], ["O", 0.1182, 0.7856, 0.4115], ["O", 0.4598, 0.3333, 0.6141], ["Ti", 0.8566, 0.2627, 0.701], ["O", 0.0634, 0.3406, 0.8427], ["Y", 0.4887, 0.5509, 0.6602], ["O", 0.7353, 0.7325, 0.6408], ["O", 0.7633, 0.2889, 0.6385], ["O", 0.3755, 0.4033, 0.5006], ["O", 0.5967, 0.3305, 0.368], ["O", 0.0526, 0.8578, 0.6361], ["Ti", 0.341, 0.543, 0.5307], ["O", 0.796, 0.6098, 0.3814], ["Ti", 0.6936, 0.8126, 0.5789], ["O", 0.1645, 0.4851, 0.4814], ["Y", 0.923, 0.7341, 0.4601], ["O", 0.9493, 0.6006, 0.8893], ["Ti", 0.0885, 0.7279, 0.5815], ["O", 0.0135, 0.9766, 0.4444], ["Ti", 0.6897, 0.7051, 0.3647], ["Ti", 0.9957, 0.9563, 0.2863], ["Y", 0.1123, 0.2016, 0.6725], ["O", 0.7801, 0.282, 0.3286], ["Y", 0.5764, 0.0692, 0.8102], ["O", 0.6867, 0.9454, 0.5124], ["H", 0.1238, 0.9009, 0.2125], ["H", 0.5891, 0.9343, 0.3094], ["H", 0.941, 0.5983, 0.2655], ["H", 0.1476, 0.1811, 0.2171], ["H", 0.6816, 0.6638, 0.9093], ["H", 0.3958, 0.0126, 0.9041], ["H", 0.3797, 0.3152, 0.8718], ["H", 0.0412, 0.6549, 0.9064]]}, "structure_after_r2scan": {"lattice_angstrom": [[11.0, 0.0, 0.0], [-5.5, 9.526, 0.0], [0.0, 0.0, 22.939]], "sites_fractional": [["Mo", 0.261, 0.7293, 0.0655], ["S", 0.9252, 0.3968, 0.9962], ["S", 0.9255, 0.3955, 0.1328], ["Mo", 0.4258, 0.0625, 0.0649], ["S", 0.0949, 0.731, 0.9988], ["S", 0.0935, 0.7275, 0.1328], ["Mo", 0.2588, 0.229, 0.0647], ["S", 0.9251, 0.8939, 0.9973], ["S", 0.9247, 0.8979, 0.1333], ["Mo", 0.4245, 0.5616, 0.066], ["S", 0.0925, 0.2295, 0.996], ["S", 0.0913, 0.2304, 0.1314], ["Mo", 0.5924, 0.8966, 0.0654], ["S", 0.2603, 0.5632, 0.9965], ["S", 0.2576, 0.5614, 0.1336], ["Mo", 0.5919, 0.3956, 0.0659], ["S", 0.2579, 0.0619, 0.997], ["S", 0.2602, 0.0631, 0.1331], ["Mo", 0.7581, 0.729, 0.0661], ["S", 0.4263, 0.3963, 0.9972], ["S", 0.4242, 0.3944, 0.1338], ["Mo", 0.9251, 0.0626, 0.0642], ["S", 0.5903, 0.7284, 0.9986], ["S", 0.5911, 0.7293, 0.1341], ["Mo", 0.7591, 0.2295, 0.0645], ["S", 0.4262, 0.896, 0.9971], ["S", 0.4264, 0.8966, 0.1337], ["Mo", 0.9252, 0.5622, 0.0651], ["S", 0.5919, 0.2299, 0.9969], ["S", 0.5929, 0.2285, 0.1333], ["Mo", 0.0923, 0.8963, 0.0659], ["S", 0.7575, 0.5622, 0.998], ["S", 0.7592, 0.5624, 0.134], ["Mo", 0.0921, 0.3968, 0.0641], ["S", 0.7583, 0.0622, 0.9961], ["S", 0.7599, 0.0637, 0.1329], ["O", 0.8372, 0.8017, 0.7514], ["O", 0.9196, 0.0894, 0.295], ["O", 0.3418, 0.9571, 0.7543], ["O", 0.8903, 0.0144, 0.62], ["O", 0.0854, 0.9722, 0.3449], ["O", 0.4926, 0.5043, 0.8136], ["Y", 0.7935, 0.151, 0.5756], ["O", 0.2776, 0.2709, 0.8555], ["O", 0.1454, 0.1212, 0.252], ["Y", 0.4246, 0.9003, 0.5722], ["O", 0.6102, 0.3937, 0.4819], ["O", 0.7856, 0.5386, 0.7925], ["Y", 0.9164, 0.7729, 0.8359], ["O", 0.6513, 0.1051, 0.7187], ["O", 0.5169, 0.2453, 0.7736], ["Y", 0.1154, 0.5367, 0.6764], ["O", 0.2919, 0.7258, 0.2728], ["O", 0.8019, 0.2908, 0.5005], ["O", 0.2603, 0.4519, 0.306], ["O", 0.5738, 0.1241, 0.5583], ["Y", 0.9246, 0.4336, 0.8294], ["Y", 0.7302, 0.9059, 0.7067], ["O", 0.7564, 0.0149, 0.4032], ["O", 0.8359, 0.8384, 0.533], ["Ti", 0.3357, 0.2495, 0.5526], ["O", 0.2945, 0.2276, 0.4004], ["Y", 0.2435, 0.07, 0.8202], ["O", 0.1558, 0.1392, 0.5825], ["O", 0.7973, 0.7947, 0.3071], ["Ti", 0.0033, 0.9526, 0.5803], ["Ti", 0.8182, 0.1347, 0.3418], ["O", 0.9478, 0.5738, 0.3042], ["Ti", 0.1902, 0.6936, 0.4602], ["O", 0.9186, 0.1376, 0.7336], ["Y", 0.157, 0.2417, 0.3352], ["Y", 0.5362, 0.2136, 0.672], ["O", 0.2587, 0.4931, 0.6041], ["Ti", 0.8434, 0.9799, 0.4673], ["Y", 0.1653, 0.7937, 0.3203], ["Ti", 0.61, 0.2282, 0.4931], ["Ti", 0.466, 0.3685, 0.4272], ["O", 0.7122, 0.775, 0.4335], ["O", 0.0308, 0.6335, 0.5097], ["O", 0.3683, 0.7034, 0.4995], ["Ti", 0.8066, 0.4517, 0.3597], ["O", 0.4971, 0.5175, 0.388], ["Ti", 0.3383, 0.634, 0.3225], ["O", 0.0872, 0.881, 0.5293], ["O", 0.3192, 0.8807, 0.4777], ["O", 0.2236, 0.73, 0.6101], ["Y", 0.2547, 0.436, 0.8029], ["O", 0.9186, 0.4217, 0.733], ["O", 0.5201, 0.7067, 0.7264], ["O", 0.3845, 0.1583, 0.5005], ["O", 0.5685, 0.0987, 0.4303], ["O", 0.4173, 0.0774, 0.8749], ["O", 0.1843, 0.0693, 0.7211], ["Y", 0.9082, 0.1141, 0.8312], ["O", 0.6974, 0.949, 0.8028], ["O", 0.3565, 0.0049, 0.3526], ["Ti", 0.97, 0.335, 0.4578], ["O", 0.2678, 0.6824, 0.3873], ["O", 0.5113, 0.6331, 0.5648], ["O", 0.249, 0.3998, 0.7113], ["O", 0.9197, 0.4603, 0.4144], ["Y", 0.522, 0.8625, 0.4318], ["O", 0.3534, 0.0101, 0.6373], ["O", 0.9485, 0.5792, 0.6271], ["O", 0.9862, 0.2629, 0.3855], ["O", 0.4086, 0.8131, 0.8328], ["O", 0.5288, 0.7511, 0.3459], ["O", 0.9796, 0.3015, 0.6417], ["Y", 0.5587, 0.7372, 0.82], ["O", 0.6113, 0.4679, 0.7013], ["Ti", 0.5973, 0.4351, 0.7797], ["O", 0.0472, 0.8339, 0.2455], ["O", 0.6068, 0.9049, 0.6201], ["O", 0.1073, 0.7456, 0.7222], ["Y", 0.8448, 0.6487, 0.6955], ["O", 0.9388, 0.1627, 0.4984], ["Ti", 0.213, 0.9312, 0.6927], ["O", 0.6101, 0.0227, 0.3138], ["Y", 0.2165, 0.0053, 0.4373], ["O", 0.7694, 0.2193, 0.8415], ["O", 0.1812, 0.5872, 0.7779], ["O", 0.1493, 0.8298, 0.8405], ["Ti", 0.2454, 0.7777, 0.7937], ["O", 0.723, 0.7396, 0.8818], ["O", 0.0249, 0.0014, 0.8444], ["Ti", 0.5398, 0.1362, 0.355], ["O", 0.095, 0.7717, 0.413], ["O", 0.4367, 0.3223, 0.6162], ["Ti", 0.8354, 0.2513, 0.7005], ["O", 0.0548, 0.3363, 0.8418], ["Y", 0.4682, 0.5416, 0.6611], ["O", 0.7128, 0.7249, 0.6413], ["O", 0.7416, 0.2794, 0.6385], ["O", 0.3532, 0.3899, 0.5011], ["O", 0.5752, 0.3169, 0.3694], ["O", 0.0318, 0.8513, 0.6371], ["Ti", 0.3183, 0.5294, 0.5315], ["O", 0.7717, 0.5948, 0.384], ["Ti", 0.6689, 0.7995, 0.578], ["O", 0.1407, 0.4719, 0.4824], ["Y", 0.9002, 0.7224, 0.4615], ["O", 0.9341, 0.5984, 0.889], ["Ti", 0.0669, 0.7207, 0.5827], ["O", 0.99, 0.9635, 0.4448], ["Ti", 0.6663, 0.6903, 0.3654], ["Ti", 0.9724, 0.9401, 0.2874], ["Y", 0.0973, 0.198, 0.6727], ["O", 0.7579, 0.2681, 0.3308], ["Y", 0.5662, 0.0618, 0.8089], ["O", 0.6637, 0.9316, 0.5119], ["H", 0.1132, 0.8974, 0.217], ["H", 0.5654, 0.9209, 0.3097], ["H", 0.9167, 0.5913, 0.2673], ["H", 0.1258, 0.1646, 0.2194], ["H", 0.6888, 0.6592, 0.9071], ["H", 0.3804, 0.9974, 0.9007], ["H", 0.3736, 0.3271, 0.8683], ["H", 0.0215, 0.652, 0.9097]]}, "definitions": "The barrier for holes is the channel's valence edge less the insulator's, and that for electrons is the insulator's conduction edge less the channel's. By our own rule, the glass's valence edge passes over one filled level for every 20 anions, which in oxides usually puts it 0.2 to 0.7 eV under the highest, and with nitrogen can put it further. Its conduction edge passes over up to as many empty levels that are spread over fewer than ten atoms.", "run_times": ["r²SCAN and HSE06 on the channel in our DFT code, 2 runs (3 to 12 atoms): 8 to 30 s each on 16 vCPUs (AMD EPYC, Intel Xeon).", "melt, quench and vibrations of the glass with PET-MAD, 6 runs (99 atoms): 2,020 to 2,360 s each on 4 vCPUs (AMD EPYC).", "r²SCAN relaxation of the glass in our DFT code, 6 runs (99 atoms): 101 to 805 s each on 16 vCPUs (AMD EPYC, Intel Xeon).", "levels of the glass in our DFT code, once with HSE06 and twice with dielectric-dependent PBE0, 6 runs (99 atoms): 215 to 1,195 s each on 16 vCPUs (AMD EPYC, Intel Xeon).", "melt and quench of the film with PET-MAD, 16 runs (122 atoms): 1,054 to 2,323 s each on 4 vCPUs (AMD EPYC, Intel Xeon).", "relaxation of the sheet on the film with PET-MAD and D3, 16 runs (158 atoms): 390 to 633 s each on 4 vCPUs (AMD EPYC, Intel Xeon).", "r²SCAN+rVV10 relaxation of the stack in our DFT code, 16 runs (158 atoms): 59 to 191 s each on 16 vCPUs (AMD EPYC, Intel Xeon)."]}